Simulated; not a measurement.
{"formula": "CsNO3", "space_group": "P3_1", "property": "relaxed structure and ground state", "method": {"name": "PBE0", "program": "dft", "in_general": "The crystal is relaxed with density functional theory in a plane-wave PAW code, using PBE0, a hybrid functional with a quarter of exact exchange, with spin. DFT starts from a learned potential's guess (PET-MAD or PET-OMat) where that lies near the starting structure, and from the starting structure too where the guess goes far. A few collinear magnetic orders are tried wherever a moment survives, and the relaxation keeps the starting symmetry unless such an order lowers it. All this is at 0 K, for perfectly ordered crystals, without zero-point energy, spin–orbit coupling, a Hubbard U or long-range dispersion forces. Here r²SCAN relaxes each crystal first and searches its magnetic orders. PBE0 then relaxes it again on a coarser k-mesh, and its energy is corrected to the usual mesh by the change that r²SCAN shows between the two. In HSE06, where we tested it, that leaves an error of about 2 meV per atom in an insulator, and up to 20 in a metal. Where both functionals give a crystal no moments and a gap of over 0.15 eV, and r²SCAN shows that the coarser mesh displaces its structure, that is corrected in the same way."}, "values": {"volume_Å3_per_atom": 18.47, "density_g_per_cm3": 3.5, "formation_energy_eV_per_atom": -0.986, "band_gap_eV": 6.34, "least_direct_gap_eV": 6.36, "magnetic_order": "none"}, "structure": {"cell": {"a": 11.069, "c": 7.833}, "sites": [["Cs", "3a", 0.0984, 0.2205, 0], ["Cs", "3a", 0.1105, 0.5553, 0.3492], ["Cs", "3a", 0.4458, 0.2292, 0.3708], ["N", "3a", 0.0963, 0.894, 0.139], ["N", "3a", 0.1312, 0.5928, 0.8269], ["N", "3a", 0.4629, 0.2244, 0.8988], ["O", "3a", 0.0232, 0.243, 0.4364], ["O", "3a", 0.0649, 0.8146, 0.2632], ["O", "3a", 0.0732, 0.4664, 0.7988], ["O", "3a", 0.0977, 0.6396, 0.9513], ["O", "3a", 0.1095, 0.1111, 0.3817], ["O", "3a", 0.2253, 0.6763, 0.7289], ["O", "3a", 0.4152, 0.3017, 0.9335], ["O", "3a", 0.4223, 0.1473, 0.7721], ["O", "3a", 0.5538, 0.2242, -0.0066]], "relaxed_in": "PBE0", "starting_structure": "a calculated one from the Materials Project", "before_relaxation": {"space_group": "P3_1", "cell": {"a": 10.846, "c": 7.681}, "sites": [["Cs", "3a", 0.099, 0.2217, 0], ["Cs", "3a", 0.1089, 0.5537, 0.3512], ["Cs", "3a", 0.4451, 0.2305, 0.3765], ["N", "3a", 0.0977, 0.8997, 0.1348], ["N", "3a", 0.136, 0.5983, 0.8257], ["N", "3a", 0.4677, 0.2278, 0.9083], ["O", "3a", 0.0091, 0.2324, 0.4275], ["O", "3a", 0.0718, 0.8179, 0.2624], ["O", "3a", 0.0745, 0.4668, 0.8003], ["O", "3a", 0.103, 0.6503, 0.9523], ["O", "3a", 0.1097, 0.1049, 0.3781], ["O", "3a", 0.2337, 0.6821, 0.7225], ["O", "3a", 0.4222, 0.3107, 0.9466], ["O", "3a", 0.4229, 0.1486, 0.7768], ["O", "3a", 0.561, 0.224, 0.0044]]}}, "notes_on_the_results": {"notes": ["Relaxed CsNO₃: space group P3_1, 45 atoms in the primitive cell, 18.47 Å³ per atom, 3.50 g/cm³", "Neighbours: Cs1 has 12 O at 3.18 to 3.65 Å. Cs2 and Cs3 have 11 O at 3.16 to 3.62 Å [more O from 3.70 Å]. N1, N2 and N3 have 3 O at 1.23 to 1.25 Å. O1, O2, O4, O5, O6, O8 and O9 have 1 N at 1.24 to 1.25 Å and 4 Cs at 3.16 to 3.65 Å. O3 and O7 have 1 N at 1.23 to 1.24 Å and 3 Cs at 3.19 to 3.62 Å. The shortest Cs–N distance is 3.69 Å.", "Formation energy: −0.986 eV per atom, from bcc Cs (space group Im-3m), N₂ molecules and O₂ molecules.", "Magnetism: no moments.", "r²SCAN had relaxed the crystal to 17.56 Å³ per atom.", "Band gap (PBE0): 6.34 eV, indirect, from Γ to L. The least direct gap is 6.36 eV, at L. The nitrate ion also absorbs light near 4.1 eV, by an excitation within the ion, which a band gap leaves out (in water at 303 nm: Holliman et al., 2017, Sci. Rep. 7, 11105). On this structure r²SCAN's gap is 4.06 eV, and its least direct gap is 4.08 eV."]}, "run_times": {"this_calculation": ["The learned potential PET-MAD, first guess at the structure, which DFT may not use (45 atoms): 22 s on 4 vCPUs (Intel Xeon).", "r²SCAN single point, 3 runs (45 atoms): from 12 s (12 k-points, spin-polarised) to 68 s (48 k-points) on 16 vCPUs, summing to 98 s.", "r²SCAN single point (45 atoms, 9 k-points): 22 s on 4 vCPUs (Intel Xeon).", "r²SCAN relaxation (45 atoms, 12 k-points, 5 steps): 23 s on 16 vCPUs (Intel Xeon).", "PBE0 relaxation (45 atoms, 9 k-points, 6 steps): 2.4 min on 16 vCPUs (Intel Xeon).", "r²SCAN single point with band energies, 2 runs (45 atoms, 12 k-points): 18 s (bands at 12 k-points) and 50 s (bands at 16 k-points) on 16 vCPUs.", "PBE0 single point with band energies (45 atoms, 9 k-points, bands at 1 k-point): 3.9 min on 16 vCPUs (Intel Xeon).", "Together these used 2.6 vCPU-hours."]}}